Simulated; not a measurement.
{"formula": "CrTa4Te4", "space_group": "Pbam", "property": "electric field gradients and quadrupole couplings", "method": {"name": "r²SCAN+rVV10", "program": "dft", "known_error": "In our tests on 74 crystals, 83 quadrupole couplings of various elements lay typically 10% from the measured ones, and within 25% four times in five, though small ones can be far off."}, "notes": ["The gradients are for atoms at rest. Vzz is the tensor's principal value of largest size. A coupling is the size of eQVzz/h, for the isotope's tabulated quadrupole moment Q (Stone, IAEA, INDC(NDS)-0833, 2021). A site's number counts its element's sites in the structure's order.", "Spin–orbit coupling is left out, which can move the gradients at and beside Ta and Te. In our tests it moved some heavy elements' by next to nothing, and Bi's in Bi₂Se₃ by over half."], "caution": "Some of these results are doubtful; see the notes after them.", "values": {"sites": {"Cr": {"Vzz_1e21_V_per_m2": 3.41, "asymmetry": 0.13, "Vzz_axis": "along c (towards a neighbouring Cr)", "isotope": "53Cr", "quadrupole_coupling_size_MHz": 12.4, "highest_NQR_line_MHz": 6.2}, "Ta1": {"Vzz_1e21_V_per_m2": -21.0, "asymmetry": 0.5, "isotope": "181Ta", "quadrupole_coupling_size_MHz": 1612, "highest_NQR_line_MHz": 337}, "Ta2": {"Vzz_1e21_V_per_m2": -20.7, "asymmetry": 0.52, "isotope": "181Ta", "quadrupole_coupling_size_MHz": 1584, "highest_NQR_line_MHz": 330}, "Ta3": {"Vzz_1e21_V_per_m2": -20.6, "asymmetry": 0.59, "isotope": "181Ta", "quadrupole_coupling_size_MHz": 1581, "highest_NQR_line_MHz": 327}, "Ta4": {"Vzz_1e21_V_per_m2": -21.4, "asymmetry": 0.41, "isotope": "181Ta", "quadrupole_coupling_size_MHz": 1637, "highest_NQR_line_MHz": 345}, "Te1": {"Vzz_1e21_V_per_m2": -9.82, "asymmetry": 0.84}, "Te2": {"Vzz_1e21_V_per_m2": -10.7, "asymmetry": 0.61}, "Te3": {"Vzz_1e21_V_per_m2": -10.9, "asymmetry": 0.62}, "Te4": {"Vzz_1e21_V_per_m2": -9.72, "asymmetry": 0.82}}}, "structure": {"cell": {"a": 10.65, "b": 18.537, "c": 4.802}, "sites": [["Cr", "4e", 0, 0, 0.25], ["Ta", "4g", 0.0651, 0.1205, 0], ["Ta", "4g", 0.2112, 0.9632, 0], ["Ta", "4h", 0.103, 0.8887, 0.5], ["Ta", "4h", 0.195, 0.0596, 0.5], ["Te", "4g", 0.1683, 0.6008, 0], ["Te", "4g", 0.1738, 0.8116, 0], ["Te", "4h", 0.1078, 0.2052, 0.5], ["Te", "4h", 0.1431, 0.4363, 0.5]], "relaxed_in": "r²SCAN+rVV10", "starting_structure": "a calculated one from the Materials Project"}, "ground_state": {"method": "r²SCAN+rVV10", "program": "dft", "energy_above_hull_meV_per_atom": 0, "magnetic_order": "none"}, "notes_on_the_results": {"notes": ["By Löwdin's projections, Cr's d orbitals hold 5.18 electrons, and dxy + dx²−y² − (dxz + dyz)/2 − dz² is +0.24, with z along the axis of Vzz. These counts move charge from anions to cations, so they compare only between sites with like neighbours, and to about 0.03 electron. A positive imbalance makes Vzz more positive, but uneven p orbitals, which aren't counted, often outweigh it.", "At Ta1, Ta2, Ta3, Ta4, Te1, Te2, Te3 and Te4, a coarser mesh of k-points may change the gradient by up to a quarter, or by 0.04 × 10²¹ V/m² where it is small.", "Where the asymmetry is near 1, Vzz's sign and axis say little.", "The remaining notes are on the crystal's structure and ground state.", "Spin–orbit coupling takes the ground state's density of states at the Fermi level from 0.19 to 0.31 per eV per atom."]}, "run_times": {"this_property": ["r²SCAN+rVV10 single point with electric field gradients, 2 runs (36 atoms): 64 s (72 k-points) and 85 s (112 k-points) on 16 vCPUs (AMD EPYC).", "r²SCAN+rVV10 single point (36 atoms, 96 k-points): 1.9 min on 16 vCPUs (AMD EPYC).", "Together these used 71 vCPU-minutes."]}}